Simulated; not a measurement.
{"formula": "Y5Zr", "space_group": "Amm2", "property": "magnetic moments under pressure", "method": {"name": "r²SCAN, from cells of slightly less and more volume with the shape and atoms relaxed, at 0 K", "program": "dft", "known_error": "In our tests of r²SCAN on three strongly magnetic metals, the net moment's fall with pressure was within 12% of the measured one in two of them, but three times too small in YFe₂, and in 29 crystals whose d ln m/d ln V was 1 or more, another meta-GGA found no magnetic order in half, and typically differed by a factor of two in the rest."}, "caution": "The crystal's structure or ground state is in some doubt; see the notes after the results.", "values": {"log_moment_slope_with_log_volume": 0.65, "hydrostatic_bulk_modulus_GPa": 46.3}, "structure": {"cell": {"a": 5.675, "b": 3.572, "c": 18.592}, "sites": [["Y", "2a", 0, 0, 0], ["Y", "2a", 0, 0, 0.3286], ["Y", "2a", 0, 0, 0.6592], ["Y", "2b", 0.5, 0, 0.213], ["Y", "2b", 0.5, 0, 0.8914], ["Zr", "2b", 0.5, 0, 0.5518]], "relaxed_in": "r²SCAN", "starting_structure": "a calculated one from the Alexandria database"}, "ground_state": {"method": "r²SCAN", "program": "dft", "energy_above_hull_meV_per_atom": 85, "magnetic_order": "ferromagnetic", "kind_of_order_is_decided_in_this_method": false}, "notes_on_the_results": {"notes": ["With 2% less and more volume (steps of 0.02 in ln V), and the shape and atoms relaxed, in the same magnetic order, the pressure changes by +0.95 and −0.90 GPa, which is a bulk modulus of 46.3 GPa. Each 1% of volume changes a by 0.35%, b by 0.32% and c by 0.33%.", "The integral of the spin density's size, which is 0.44 μB per atom, changes by −1.37% when squeezed and by +1.22% when stretched, so d ln m/d ln V is 0.65. The net moment changes by −0.028 and +0.024 μB per formula unit.", "The remaining notes are on the crystal's structure and ground state.", "Another structure of this formula, one from Alexandria in space group Cm, lies 12 meV per atom below the crystal.", "The magnetic order is undecided, since the lowest states are too close to rank with confidence. DFT often gives a metal weak moments that the real one lacks, so this one's may not be real."]}, "run_times": {"this_property": ["r²SCAN relaxation in a fixed cell, 6 runs (6 atoms, 480 k-points, spin-polarised): from 63 s (2 steps) to 2.9 min (3 steps) on 16 vCPUs (Intel Xeon), summing to 9.4 min."]}}